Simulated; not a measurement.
{"pair": "P–V", "atomic_numbers": [15, 23], "series": ["Short-range repulsion between P and another atom", "Short-range repulsion between V and another atom"], "about": "The energy of two neutral atoms as they're pushed together, over that of the separate atoms in the same method. It sets how an ion scatters and slows in plasma etching, sputtering and implantation. Each value is that of the lowest electronic state found with the nuclei at rest. A real collision can be too fast to stay in that state, and can eject electrons, and in a solid the neighbours change the last few eV.", "method": "All-electron calculations in PySCF, spin-unrestricted, with scalar relativity (spin-free X2C), Gaussian nuclei, density fitting and no spin–orbit coupling. The basis is Dyall's uncontracted all-electron triple-zeta one, to which we added even-tempered diffuse functions, and d and f functions in its gaps. It has no counterpoise correction. Of the functionals, r²SCAN is the main one, and only ωB97M-V has a term for dispersion.", "search": "At each distance r²SCAN searched the spins and the numbers of filled σ, π, δ and φ orbitals, in the like double-zeta basis, with real orbitals and the symmetry C2v. It moved one electron at a time, tried the neighbouring distances' configurations and orbitals, and tried opposite spins on the two atoms. The other methods ranked up to twelve of its configurations within 2 eV of its lowest, in that basis. Its own lowest few and each of theirs were then run in the triple-zeta basis, where each method gives its lowest. They all start from r²SCAN's orbitals, so they can miss a state that it puts higher or lacks, as where Hartree–Fock would part the two spins further, or slide into another of the same symmetry. No solution's stability was tested, so one may be a saddle point, and too high. For each free atom, up to eight within 2 eV were run in every method. A d-block atom was also run from every high-spin filling of its s and d orbitals, and of their hybrids. Under about 100 eV, Hartree–Fock then made a like search of its own for the pair, and gives the lower of its two results. MP2 and CCSD(T) weren't run on that search's states.", "correlated_methods": "CCSD(T) is unrestricted MP2 in the triple-zeta basis, plus the difference between CCSD(T) and MP2 in the double-zeta one, without its highest empty orbitals. For the pair it's the lowest over the configurations that are lowest in r²SCAN, ωB97M-V or MP2. A run with an amplitude over 0.6 has broken down, and isn't counted, for the pair or for an atom. CCSD(T) also needs the same Hartree–Fock determinant in both bases. So under 100 eV it isn't given where a jump in the difference between their MP2 correlation energies suggests otherwise, as at about 0.2% of points. MP2 and CCSD(T) correlate the outer 36 of the 38 electrons, and are given only at distances where a gap still lies between those and the rest. In MP2 tests of four heavy pairs that freeze shallow shells, that raised the repulsion by up to 4% at 20 to 110 eV, and by up to 16% at a few eV.", "formulas": "ZBL, Kr–C and Molière aren't calculations of this pair. They're the general screened Coulomb formulas that simulators of sputtering and implantation use, with the last two on Firsov's screening length, as in SDTrimSP's manual (Mutzke et al., report IPP 2019-02).", "numerical_checks": "A sample of 89 pairs was searched again, about twice as widely. Atoms with open d shells are the hardest to search, and there is one such atom in 39 of those pairs, and two in 14. Of the sample's 1845 distances, the second search was over 0.05 eV lower at 5 (at worst by 0.08 eV, for Mg–La at 2.2 Å, or 4% of its energy of 2.11 eV), and the first at 4 (at worst by 0.12 eV, for Br–Zr at 2 Å, or 7.1% of its energy of -1.67 eV). At 24 test geometries of 12 pairs, a much finer grid, exact integrals on the same density, and dropping fewer nearly dependent functions each moved r²SCAN's repulsion by at most 0.004 eV, and at most 0.7%.", "lab_check": "This sort of pair hasn't been checked against measurements, which we have only for pairs of noble gases. Pairs of noble gases missed our check against 26 curves of 14 pairs, which were fitted to the scattering of fast beams between 1954 and 1974, and mostly come from one review (Leonas, Sov. Phys. Usp. 15, 266 (1973)). At the middles of those curves, from 0.4 to 78 eV, r²SCAN's closest approach is off by a mean 5.4% (the mark was 5%, the signed mean is +3.7% and the worst 13%), CCSD(T)'s by 5.4% and the ZBL formula's by 9.7%. In its changes between pairs, of a mean 0.61 Å, r²SCAN is off by 21% (the mark was a third), with the right sign in 219 of the 222 over 0.1 Å.", "doubts": ["CCSD(T) puts the free V atom's configuration that is lowest in r²SCAN 0.3 eV over another. So the two methods' curves end in unlike atoms, and r²SCAN's last few eV are less sure, as are the formulas' errors against them.", "Some of these results are doubtful; see the notes after them."], "free_atoms_in_r²SCAN": {"P": {"spin": 3, "highest_filled_level_eV": -6.68}, "V": {"spin": 5, "highest_filled_level_eV": -2.8, "spin_in_other_methods": {"ωB97M-V": 3, "Hartree–Fock": 3, "CCSD(T)": 3}}}, "energies_eV": [{"distance_Å": 0.15, "r²SCAN": 11775.8, "LDA": 11758.9, "PBE0": 11773.5, "ωB97M-V": 11777.4, "Hartree–Fock": 11785.4, "MP2": 11775.4, "CCSD(T)": 11776.8, "ZBL": 11602.6, "Kr–C": 11813.8, "Molière": 11330.0}, {"distance_Å": 0.2, "r²SCAN": 6745.6, "LDA": 6730.4, "PBE0": 6743.1, "ωB97M-V": 6746.3, "Hartree–Fock": 6753.0, "MP2": 6743.9, "CCSD(T)": 6745.2, "ZBL": 6682.4, "Kr–C": 6874.8, "Molière": 6636.9}, {"distance_Å": 0.25, "r²SCAN": 4307.7, "LDA": 4293.3, "PBE0": 4304.9, "ωB97M-V": 4307.9, "Hartree–Fock": 4314.7, "MP2": 4306.0, "CCSD(T)": 4307.3, "ZBL": 4179.0, "Kr–C": 4362.1, "Molière": 4272.2}, {"distance_Å": 0.3, "r²SCAN": 2894.3, "LDA": 2882.6, "PBE0": 2892.6, "ωB97M-V": 2895.0, "Hartree–Fock": 2902.2, "MP2": 2894.2, "CCSD(T)": 2895.7, "ZBL": 2762.0, "Kr–C": 2927.0, "Molière": 2932.4}, {"distance_Å": 0.35, "r²SCAN": 1967.2, "LDA": 1957.4, "PBE0": 1965.8, "ωB97M-V": 1967.4, "Hartree–Fock": 1972.8, "MP2": 1965.8, "CCSD(T)": 1967.2, "ZBL": 1901.6, "Kr–C": 2042.9, "Molière": 2107.1}, {"distance_Å": 0.4, "r²SCAN": 1380.6, "LDA": 1372.3, "PBE0": 1379.6, "ωB97M-V": 1380.7, "Hartree–Fock": 1386.0, "MP2": 1378.9, "CCSD(T)": 1380.3, "ZBL": 1351.6, "Kr–C": 1468.5, "Molière": 1565.4}, {"distance_Å": 0.45, "r²SCAN": 1001.9, "LDA": 994.1, "PBE0": 1001.0, "ωB97M-V": 1001.7, "Hartree–Fock": 1007.7, "MP2": 1000.2, "CCSD(T)": 1001.6, "ZBL": 985.8, "Kr–C": 1080.6, "Molière": 1192.2}, {"distance_Å": 0.5, "r²SCAN": 747.6, "LDA": 739.7, "PBE0": 746.9, "ωB97M-V": 747.3, "Hartree–Fock": 754.9, "MP2": 746.6, "CCSD(T)": 747.8, "ZBL": 734.4, "Kr–C": 810.5, "Molière": 925.1}, {"distance_Å": 0.6, "r²SCAN": 445.4, "LDA": 438.7, "PBE0": 444.9, "ωB97M-V": 445.5, "Hartree–Fock": 451.6, "MP2": 445.3, "CCSD(T)": 446.3, "ZBL": 428.7, "Kr–C": 477.6, "Molière": 579.7}, {"distance_Å": 0.7, "r²SCAN": 283.8, "LDA": 279.3, "PBE0": 283.4, "ωB97M-V": 284.0, "Hartree–Fock": 288.9, "MP2": 283.4, "CCSD(T)": 284.4, "ZBL": 263.5, "Kr–C": 295.5, "Molière": 376.7}, {"distance_Å": 0.8, "r²SCAN": 178.2, "LDA": 173.8, "PBE0": 178.1, "ωB97M-V": 178.3, "Hartree–Fock": 183.0, "MP2": 176.2, "CCSD(T)": 178.7, "ZBL": 168.3, "Kr–C": 189.9, "Molière": 250.8}, {"distance_Å": 0.9, "r²SCAN": 108.0, "LDA": 104.5, "PBE0": 108.0, "ωB97M-V": 108.2, "Hartree–Fock": 113.0, "MP2": 107.0, "CCSD(T)": 108.6, "ZBL": 110.8, "Kr–C": 125.7, "Molière": 169.9}, {"distance_Å": 1.0, "r²SCAN": 65.48, "LDA": 62.38, "PBE0": 65.64, "ωB97M-V": 65.7, "Hartree–Fock": 71.12, "MP2": 64.76, "CCSD(T)": 66.14, "ZBL": 74.62, "Kr–C": 85.16, "Molière": 116.7}, {"distance_Å": 1.1, "r²SCAN": 40.61, "LDA": 37.47, "PBE0": 40.77, "ωB97M-V": 40.55, "Hartree–Fock": 46.31, "MP2": 40.54, "CCSD(T)": 41.05, "ZBL": 51.28, "Kr–C": 58.79, "Molière": 80.92}, {"distance_Å": 1.2, "r²SCAN": 25.15, "LDA": 22.86, "PBE0": 25.47, "ωB97M-V": 25.5, "Hartree–Fock": 30.37, "MP2": 25.16, "CCSD(T)": 25.91, "ZBL": 35.84, "Kr–C": 41.18, "Molière": 56.6}, {"distance_Å": 1.3, "r²SCAN": 15.45, "LDA": 13.49, "PBE0": 15.76, "ωB97M-V": 15.91, "Hartree–Fock": 20.42, "MP2": 15.51, "CCSD(T)": 16.18, "ZBL": 25.44, "Kr–C": 29.2, "Molière": 39.88}, {"distance_Å": 1.4, "r²SCAN": 9.201, "LDA": 7.251, "PBE0": 9.486, "ωB97M-V": 9.287, "Hartree–Fock": 13.96, "MP2": 9.098, "CCSD(T)": 9.643, "ZBL": 18.3, "Kr–C": 20.9, "Molière": 28.26}, {"distance_Å": 1.5, "r²SCAN": 4.583, "LDA": 2.631, "PBE0": 4.832, "ωB97M-V": 4.717, "Hartree–Fock": 9.617, "MP2": 4.558, "CCSD(T)": 4.903, "ZBL": 13.34, "Kr–C": 15.07, "Molière": 20.13}, {"distance_Å": 1.6, "r²SCAN": 1.397, "LDA": -0.418, "PBE0": 1.714, "ωB97M-V": 1.684, "Hartree–Fock": 6.512, "MP2": 1.137, "CCSD(T)": 1.708, "ZBL": 9.833, "Kr–C": 10.94, "Molière": 14.4}, {"distance_Å": 1.8, "r²SCAN": -1.859, "LDA": -3.469, "PBE0": -1.482, "ωB97M-V": -1.412, "Hartree–Fock": 2.616, "MP2": -1.567, "CCSD(T)": -1.399, "ZBL": 5.518, "Kr–C": 5.857, "Molière": 7.457}, {"distance_Å": 2.0, "r²SCAN": -2.835, "LDA": -4.236, "PBE0": -2.49, "ωB97M-V": -2.364, "Hartree–Fock": 0.727, "MP2": -1.368, "CCSD(T)": -2.335, "ZBL": 3.215, "Kr–C": 3.183, "Molière": 3.909}], "closest_approach": {"about": "The turning point of a head-on collision with that energy in the centre-of-mass frame, by interpolating each method's energies.", "values": [{"energy_eV": 1, "distance_Å": {"r²SCAN": 1.617, "LDA": 1.547, "PBE0": 1.631, "ωB97M-V": 1.631, "Hartree–Fock": 1.955, "MP2": 1.606, "CCSD(T)": 1.631, "ZBL": 2.476, "Kr–C": 2.39, "Molière": 2.432}, "formulas'_errors_in_%_of_r²SCAN's_distance": {"ZBL": 53.1, "Kr–C": 47.8, "Molière": 50.4}, "of_the_methods_but_Hartree–Fock": {"spread_in_%_of_r²SCAN's_distance": 5.2, "against_ZBL": "all stop the atoms closer together"}}, {"energy_eV": 3, "distance_Å": {"r²SCAN": 1.544, "LDA": 1.49, "PBE0": 1.553, "ωB97M-V": 1.551, "Hartree–Fock": 1.773, "MP2": 1.54, "CCSD(T)": 1.554, "ZBL": 2.027, "Kr–C": 2.02, "Molière": 2.083}, "formulas'_errors_in_%_of_r²SCAN's_distance": {"ZBL": 31.2, "Kr–C": 30.8, "Molière": 34.9}, "of_the_methods_but_Hartree–Fock": {"spread_in_%_of_r²SCAN's_distance": 4.1, "against_ZBL": "all stop the atoms closer together"}}, {"energy_eV": 10, "distance_Å": {"r²SCAN": 1.385, "LDA": 1.352, "PBE0": 1.391, "ωB97M-V": 1.387, "Hartree–Fock": 1.49, "MP2": 1.384, "CCSD(T)": 1.394, "ZBL": 1.594, "Kr–C": 1.628, "Molière": 1.71}, "formulas'_errors_in_%_of_r²SCAN's_distance": {"ZBL": 15.1, "Kr–C": 17.6, "Molière": 23.5}, "of_the_methods_but_Hartree–Fock": {"spread_in_%_of_r²SCAN's_distance": 3.0, "against_ZBL": "all stop the atoms closer together"}}, {"energy_eV": 30, "distance_Å": {"r²SCAN": 1.163, "LDA": 1.145, "PBE0": 1.165, "ωB97M-V": 1.165, "Hartree–Fock": 1.203, "MP2": 1.163, "CCSD(T)": 1.168, "ZBL": 1.251, "Kr–C": 1.292, "Molière": 1.383}, "formulas'_errors_in_%_of_r²SCAN's_distance": {"ZBL": 7.6, "Kr–C": 11.1, "Molière": 18.8}, "of_the_methods_but_Hartree–Fock": {"spread_in_%_of_r²SCAN's_distance": 2.0, "against_ZBL": "all stop the atoms closer together"}}, {"energy_eV": 100, "distance_Å": {"r²SCAN": 0.915, "LDA": 0.909, "PBE0": 0.915, "ωB97M-V": 0.916, "Hartree–Fock": 0.926, "MP2": 0.914, "CCSD(T)": 0.917, "ZBL": 0.925, "Kr–C": 0.958, "Molière": 1.042}, "formulas'_errors_in_%_of_r²SCAN's_distance": {"ZBL": 1.1, "Kr–C": 4.7, "Molière": 13.8}, "of_the_methods_but_Hartree–Fock": {"spread_in_%_of_r²SCAN's_distance": 0.9, "against_ZBL": "all stop the atoms closer together"}}, {"energy_eV": 300, "distance_Å": {"r²SCAN": 0.688, "LDA": 0.684, "PBE0": 0.687, "ωB97M-V": 0.688, "Hartree–Fock": 0.692, "MP2": 0.688, "CCSD(T)": 0.688, "ZBL": 0.672, "Kr–C": 0.697, "Molière": 0.755}, "formulas'_errors_in_%_of_r²SCAN's_distance": {"ZBL": -2.2, "Kr–C": 1.3, "Molière": 9.8}, "of_the_methods_but_Hartree–Fock": {"spread_in_%_of_r²SCAN's_distance": 0.6, "against_ZBL": "all stop the atoms farther apart"}}, {"energy_eV": 1000, "distance_Å": {"r²SCAN": 0.4503, "LDA": 0.449, "PBE0": 0.4502, "ωB97M-V": 0.4503, "Hartree–Fock": 0.4513, "MP2": 0.45, "CCSD(T)": 0.4503, "ZBL": 0.4476, "Kr–C": 0.4632, "Molière": 0.4843}, "formulas'_errors_in_%_of_r²SCAN's_distance": {"ZBL": -0.6, "Kr–C": 2.9, "Molière": 7.6}, "of_the_methods_but_Hartree–Fock": {"spread_in_%_of_r²SCAN's_distance": 0.3, "against_ZBL": "all stop the atoms farther apart"}}, {"energy_eV": 3000, "distance_Å": {"r²SCAN": 0.2954, "LDA": 0.2949, "PBE0": 0.2953, "ωB97M-V": 0.2954, "Hartree–Fock": 0.2957, "MP2": 0.2954, "CCSD(T)": 0.2955, "ZBL": 0.2896, "Kr–C": 0.2967, "Molière": 0.2968}, "formulas'_errors_in_%_of_r²SCAN's_distance": {"ZBL": -2.0, "Kr–C": 0.5, "Molière": 0.5}, "of_the_methods_but_Hartree–Fock": {"spread_in_%_of_r²SCAN's_distance": 0.2, "against_ZBL": "all stop the atoms farther apart"}}]}, "momentum_transfer_cross_section": {"about": "The classical scattering integral of 1 − cos θ over the impact area, at that energy in the centre-of-mass frame, by our own quadrature. A calculated curve counts only where it's positive, so the pair's attraction is left out. The nuclear stopping is the energy that the moving atom loses to one at rest, integrated over the impact area, and so is that area times half its loss in a head-on collision. It's for the elements' mean masses, and leaves out electronic stopping.", "values": [{"energy_eV": 100, "area_Å²": {"r²SCAN": 3.09, "LDA": 3.03, "PBE0": 3.09, "ωB97M-V": 3.09, "MP2": 3.08, "CCSD(T)": 3.1, "ZBL": 3.26, "Kr–C": 3.5, "Molière": 4.1}, "formulas'_errors_in_%_of_r²SCAN's_area": {"ZBL": 5.6, "Kr–C": 13.3, "Molière": 32.8}, "nuclear_stopping": {"P on V": {"energy_in_the_laboratory_eV": 161, "eV_Å²": {"r²SCAN": 233.0, "ZBL": 246.0}}, "V on P": {"energy_in_the_laboratory_eV": 264, "eV_Å²": {"r²SCAN": 384.0, "ZBL": 405.0}}}}, {"energy_eV": 300, "area_Å²": {"r²SCAN": 1.86, "LDA": 1.84, "PBE0": 1.85, "ωB97M-V": 1.86, "MP2": 1.85, "CCSD(T)": 1.86, "ZBL": 1.79, "Kr–C": 1.92, "Molière": 2.28}, "formulas'_errors_in_%_of_r²SCAN's_area": {"ZBL": -3.7, "Kr–C": 3.5, "Molière": 22.7}, "nuclear_stopping": {"P on V": {"energy_in_the_laboratory_eV": 482, "eV_Å²": {"r²SCAN": 421.0, "ZBL": 405.0}}, "V on P": {"energy_in_the_laboratory_eV": 793, "eV_Å²": {"r²SCAN": 692.0, "ZBL": 667.0}}}}, {"energy_eV": 1000, "area_Å²": {"r²SCAN": 0.857, "LDA": 0.851, "PBE0": 0.857, "ωB97M-V": 0.857, "MP2": 0.857, "CCSD(T)": 0.858, "ZBL": 0.833, "Kr–C": 0.895, "Molière": 1.02}, "formulas'_errors_in_%_of_r²SCAN's_area": {"ZBL": -2.8, "Kr–C": 4.3, "Molière": 18.7}, "nuclear_stopping": {"P on V": {"energy_in_the_laboratory_eV": 1608, "eV_Å²": {"r²SCAN": 648.0, "ZBL": 630.0}}, "V on P": {"energy_in_the_laboratory_eV": 2645, "eV_Å²": {"r²SCAN": 1070.0, "ZBL": 1040.0}}}}, {"energy_eV": 3000, "area_Å²": {"r²SCAN": 0.382, "LDA": 0.38, "PBE0": 0.382, "ωB97M-V": 0.382, "MP2": 0.382, "CCSD(T)": 0.382, "ZBL": 0.371, "Kr–C": 0.394, "Molière": 0.413}, "formulas'_errors_in_%_of_r²SCAN's_area": {"ZBL": -2.8, "Kr–C": 3.2, "Molière": 8.2}, "nuclear_stopping": {"P on V": {"energy_in_the_laboratory_eV": 4824, "eV_Å²": {"r²SCAN": 866.0, "ZBL": 842.0}}, "V on P": {"energy_in_the_laboratory_eV": 7934, "eV_Å²": {"r²SCAN": 1430.0, "ZBL": 1380.0}}}}]}, "electronic_states": {"about": "In r²SCAN. The screening is the energy as a share of the bare nuclei's repulsion. The spin is the excess of electrons with one spin over those with the other, or 2S. Where S² is well over S(S + 1), the determinant mixes several spin states, and its spin needn't be the true ground state's. Other methods' spins are given where their lowest configuration's differs. A dipole is positive if the second atom's end is. The next configuration's energy is over the lowest's, and is given only where one that was run lies within 1 eV. It has to differ in its numbers of σ, π, δ or φ electrons, or of doubly filled orbitals.", "values": [{"distance_Å": 0.15, "screening": 0.356, "electrons": "18 σ, 16 π, 4 δ", "spin": 0, "S²": 0.0, "highest_filled_level_eV": -7.82, "dipole_D": -0.37, "starts_tried": 4}, {"distance_Å": 0.2, "screening": 0.272, "electrons": "18 σ, 16 π, 4 δ", "spin": 0, "S²": 0.0, "highest_filled_level_eV": -6.51, "dipole_D": -0.13, "starts_tried": 8}, {"distance_Å": 0.25, "screening": 0.217, "electrons": "18 σ, 16 π, 4 δ", "spin": 0, "S²": 0.0, "highest_filled_level_eV": -5.37, "dipole_D": -1.2, "starts_tried": 8}, {"distance_Å": 0.3, "screening": 0.175, "electrons": "19 σ, 15 π, 4 δ", "spin": 2, "S²": 2.0, "highest_filled_level_eV": -4.5, "dipole_D": 0.97, "next_configuration_eV": 0.61, "starts_tried": 14}, {"distance_Å": 0.35, "screening": 0.139, "electrons": "18 σ, 16 π, 4 δ", "spin": 0, "S²": 0.0, "highest_filled_level_eV": -3.68, "dipole_D": 7.2, "spin_in_other_methods": {"Hartree–Fock": 2}, "next_configuration_eV": 0.11, "starts_tried": 12}, {"distance_Å": 0.4, "screening": 0.111, "electrons": "18 σ, 16 π, 4 δ", "spin": 0, "S²": 0.0, "highest_filled_level_eV": -4.22, "dipole_D": 7.05, "spin_in_other_methods": {"Hartree–Fock": 2}, "next_configuration_eV": 0.68, "starts_tried": 7}, {"distance_Å": 0.45, "screening": 0.0908, "electrons": "18 σ, 16 π, 4 δ", "spin": 0, "S²": 0.0, "highest_filled_level_eV": -4.91, "dipole_D": 6.33, "starts_tried": 8}, {"distance_Å": 0.5, "screening": 0.0752, "electrons": "18 σ, 16 π, 4 δ", "spin": 0, "S²": 0.0, "highest_filled_level_eV": -5.44, "dipole_D": 4.73, "starts_tried": 11}, {"distance_Å": 0.6, "screening": 0.0538, "electrons": "18 σ, 16 π, 4 δ", "spin": 0, "S²": 1.36, "highest_filled_level_eV": -5.54, "dipole_D": 2.91, "next_configuration_eV": 0.91, "starts_tried": 15}, {"distance_Å": 0.7, "screening": 0.04, "electrons": "18 σ, 16 π, 4 δ", "spin": 4, "S²": 6.02, "highest_filled_level_eV": -4.96, "dipole_D": 3.53, "spin_in_other_methods": {"LDA": 2}, "next_configuration_eV": 0.34, "starts_tried": 28}, {"distance_Å": 0.8, "screening": 0.0287, "electrons": "18 σ, 17 π, 3 δ", "spin": 2, "S²": 2.03, "highest_filled_level_eV": -3.97, "dipole_D": 1.24, "spin_in_other_methods": {"LDA": 0, "PBE0": 4, "Hartree–Fock": 4, "MP2": 0, "CCSD(T)": 0}, "next_configuration_eV": 0.22, "starts_tried": 24}, {"distance_Å": 0.9, "screening": 0.0196, "electrons": "19 σ, 17 π, 2 δ", "spin": 4, "S²": 6.01, "highest_filled_level_eV": -3.88, "dipole_D": 2.24, "spin_in_other_methods": {"LDA": 2, "MP2": 2}, "next_configuration_eV": 0.25, "starts_tried": 24}, {"distance_Å": 1.0, "screening": 0.0132, "electrons": "19 σ, 17 π, 2 δ", "spin": 4, "S²": 6.01, "highest_filled_level_eV": -3.41, "dipole_D": 2.26, "spin_in_other_methods": {"LDA": 2, "MP2": 2}, "next_configuration_eV": 0.43, "starts_tried": 17}, {"distance_Å": 1.1, "screening": 0.00899, "electrons": "19 σ, 17 π, 2 δ", "spin": 4, "S²": 6.01, "highest_filled_level_eV": -3.11, "dipole_D": 2.01, "spin_in_other_methods": {"LDA": 2, "PBE0": 2, "ωB97M-V": 2, "MP2": "2, though it failed on another state, which may be lower", "CCSD(T)": "2, though it failed on another state, which may be lower"}, "next_configuration_eV": 0.0, "starts_tried": 21}, {"distance_Å": 1.2, "screening": 0.00608, "electrons": "20 σ, 16 π, 2 δ", "spin": 4, "S²": 6.02, "highest_filled_level_eV": -3.63, "dipole_D": -0.73, "spin_in_other_methods": {"LDA": 2, "ωB97M-V": 2}, "next_configuration_eV": 0.42, "starts_tried": 34}, {"distance_Å": 1.3, "screening": 0.00404, "electrons": "20 σ, 16 π, 2 δ", "spin": 4, "S²": 6.03, "highest_filled_level_eV": -3.81, "dipole_D": 0.38, "next_configuration_eV": 0.77, "starts_tried": 33}, {"distance_Å": 1.4, "screening": 0.00259, "electrons": "20 σ, 16 π, 2 δ", "spin": 4, "S²": 6.04, "highest_filled_level_eV": -3.58, "dipole_D": 1.18, "spin_in_other_methods": {"LDA": 2, "PBE0": 2, "ωB97M-V": 2, "MP2": 2, "CCSD(T)": 2}, "next_configuration_eV": 0.15, "starts_tried": 37}, {"distance_Å": 1.5, "screening": 0.00138, "electrons": "21 σ, 16 π, 1 δ", "spin": 2, "S²": 2.02, "highest_filled_level_eV": -4.39, "dipole_D": 1.89, "spin_in_other_methods": {"Hartree–Fock": 4}, "next_configuration_eV": 0.42, "starts_tried": 33}, {"distance_Å": 1.6, "screening": 0.00045, "electrons": "21 σ, 16 π, 1 δ", "spin": 2, "S²": 2.03, "highest_filled_level_eV": -4.56, "dipole_D": 2.49, "next_configuration_eV": 0.45, "starts_tried": 25}, {"distance_Å": 1.8, "screening": -0.000674, "electrons": "21 σ, 16 π, 1 δ", "spin": 2, "S²": 2.13, "highest_filled_level_eV": -4.84, "dipole_D": 3.41, "spin_in_other_methods": {"MP2": 0}, "next_configuration_eV": 0.81, "starts_tried": 27}, {"distance_Å": 2.0, "screening": -0.00114, "electrons": "21 σ, 16 π, 1 δ", "spin": 2, "S²": 2.55, "highest_filled_level_eV": -5.0, "dipole_D": 4.01, "next_configuration_eV": 0.68, "starts_tried": 28}]}, "convergence_with_the_basis": [{"distance_Å": 0.3, "r²SCAN_eV": {"double_zeta": 2923.0, "triple_zeta": 2894.3, "quadruple_zeta": 2892.7}, "triple_over_quadruple_in_%": 0.1}, {"distance_Å": 0.7, "r²SCAN_eV": {"double_zeta": 288.2, "triple_zeta": 283.8, "quadruple_zeta": 283.4}, "triple_over_quadruple_in_%": 0.1}, {"distance_Å": 1.2, "r²SCAN_eV": {"double_zeta": 25.46, "triple_zeta": 25.15, "quadruple_zeta": 25.13}, "triple_over_quadruple_in_%": 0.1}, {"distance_Å": 1.5, "r²SCAN_eV": {"double_zeta": 4.634, "triple_zeta": 4.583, "quadruple_zeta": 4.572}, "triple_over_quadruple_in_%": 0.2}], "against_VASP": {"about": "How close VASP's PAW files can come. These are other runs than those above: r²SCAN without spin and with Fermi smearing of 0.3 eV, for the pair and its atoms, so that both codes treat spin and occupations alike. The values are free energies. VASP had its PBE-made files, a cubic box of 11 Å and the stated cutoff. Its error is against PySCF with all electrons, and includes those of its frozen cores, its overlapping spheres, its cutoff and its box, and that of PySCF's basis. The box's reached 3.5% in tests with Cs, at 3 eV. VASP's error is given as a percentage only where the all-electron repulsion is over 3 eV. A null is a run that didn't converge or finish, as VASP's may not where its spheres overlap far.", "values": [{"distance_Å": 0.8, "all_electrons_eV": 174.5, "VASP_eV": {"P and V at 400 eV": 60.77, "P and V_pv at 400 eV": 87.18, "P_h and V_sv_GW at 900 eV": 128.0}, "error_in_%": {"P and V at 400 eV": -65.2, "P and V_pv at 400 eV": -50.0, "P_h and V_sv_GW at 900 eV": -26.6}}, {"distance_Å": 0.9, "all_electrons_eV": 104.8, "VASP_eV": {"P and V at 400 eV": 43.26, "P and V_pv at 400 eV": 57.11, "P_h and V_sv_GW at 900 eV": 84.11}, "error_in_%": {"P and V at 400 eV": -58.7, "P and V_pv at 400 eV": -45.5, "P_h and V_sv_GW at 900 eV": -19.7}}, {"distance_Å": 1.0, "all_electrons_eV": 62.46, "VASP_eV": {"P and V at 400 eV": 31.29, "P and V_pv at 400 eV": 38.76, "P_h and V_sv_GW at 900 eV": 54.58}, "error_in_%": {"P and V at 400 eV": -49.9, "P and V_pv at 400 eV": -37.9, "P_h and V_sv_GW at 900 eV": -12.6}}, {"distance_Å": 1.1, "all_electrons_eV": 37.39, "VASP_eV": {"P and V at 400 eV": 22.58, "P and V_pv at 400 eV": 26.67, "P_h and V_sv_GW at 900 eV": 34.78}, "error_in_%": {"P and V at 400 eV": -39.6, "P and V_pv at 400 eV": -28.7, "P_h and V_sv_GW at 900 eV": -7.0}}, {"distance_Å": 1.2, "all_electrons_eV": 22.42, "VASP_eV": {"P and V at 400 eV": 15.86, "P and V_pv at 400 eV": 18.02, "P_h and V_sv_GW at 900 eV": 21.63}, "error_in_%": {"P and V at 400 eV": -29.2, "P and V_pv at 400 eV": -19.6, "P_h and V_sv_GW at 900 eV": -3.5}}, {"distance_Å": 1.3, "all_electrons_eV": 12.8, "VASP_eV": {"P and V at 400 eV": 10.26, "P and V_pv at 400 eV": 11.29, "P_h and V_sv_GW at 900 eV": 12.57}, "error_in_%": {"P and V at 400 eV": -19.8, "P and V_pv at 400 eV": -11.8, "P_h and V_sv_GW at 900 eV": -1.8}}, {"distance_Å": 1.4, "all_electrons_eV": 6.049, "VASP_eV": {"P and V at 400 eV": 5.424, "P and V_pv at 400 eV": 5.789, "P_h and V_sv_GW at 900 eV": 5.98}, "error_in_%": {"P and V at 400 eV": -10.3, "P and V_pv at 400 eV": -4.3, "P_h and V_sv_GW at 900 eV": -1.1}}, {"distance_Å": 1.5, "all_electrons_eV": 1.383, "VASP_eV": {"P and V at 400 eV": 1.477, "P and V_pv at 400 eV": 1.492, "P_h and V_sv_GW at 900 eV": 1.355}}, {"distance_Å": 1.6, "all_electrons_eV": -1.704, "VASP_eV": {"P and V at 400 eV": -1.478, "P and V_pv at 400 eV": -1.565, "P_h and V_sv_GW at 900 eV": -1.717}}, {"distance_Å": 1.8, "all_electrons_eV": -4.79, "VASP_eV": {"P and V at 400 eV": -4.705, "P and V_pv at 400 eV": -4.72, "P_h and V_sv_GW at 900 eV": -4.791}}, {"distance_Å": 2.0, "all_electrons_eV": -5.535, "VASP_eV": {"P and V at 400 eV": -5.535, "P and V_pv at 400 eV": -5.503, "P_h and V_sv_GW at 900 eV": -5.533}}]}, "notes_on_the_results": {"doubts": ["At 1.1 Å a coupled-cluster amplitude is over 0.25, so one determinant describes the pair poorly, and MP2 and CCSD(T) are less sure there."]}, "run_times": ["a free atom's levels in PySCF, in r²SCAN and then Hartree–Fock, to choose its frozen core, 2 runs (1 atoms): 3 to 5 s each on 16 vCPUs (AMD EPYC).", "all-electron runs of a free atom in PySCF: a search of its configurations in r²SCAN, and then LDA, PBE0, ωB97M-V, Hartree–Fock, MP2 and CCSD(T), 2 runs (1 atoms): 8 to 184 s each on 16 vCPUs (AMD EPYC).", "all-electron runs of the pair at each distance in PySCF: a search of its configurations in r²SCAN, and then LDA, PBE0, ωB97M-V, Hartree–Fock, MP2 and CCSD(T) (2 atoms): 4,494 s on 16 vCPUs (AMD EPYC).", "a search of the pair's configurations, in all-electron Hartree–Fock in PySCF (2 atoms): 684 s on 16 vCPUs (AMD EPYC).", "all-electron runs of a free atom in PySCF, from each high-spin filling of its s and d orbitals: r²SCAN, LDA, PBE0, ωB97M-V, Hartree–Fock, MP2 and CCSD(T) (1 atoms): 88 s on 16 vCPUs (AMD EPYC).", "all-electron r²SCAN single points without spin in PySCF, of the pair and its atoms (2 atoms): 70 s on 16 vCPUs (AMD EPYC)."]}